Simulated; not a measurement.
{"material": "amorphous SiO₂/largely crystalline HfO₂ with an oxide layer of 75% In and 25% Lu", "family": "dipole layers between amorphous silica and largely crystalline hafnia", "design": {"dopant": "In", "codopant": "Lu", "share": 25}, "added_cations_1e14_per_cm2": {"In": 5.44, "Lu": 1.81}, "method": "Learned potentials made this structure. NEP89 quenched the two films, and PET-MAD relaxed them, and then, with every mass set to 25 u, melted the middle of the stack at 5000 K, held it at 3200 K for 4.5 ps, cooled it to 1400 K in 9 ps and then to 100 K, and relaxed it. r²SCAN at 500 eV (PAW, Γ point, dipole correction) then relaxed it for up to 12 steps, towards 0.12 eV/Å. Atoms tagged 0 stayed where the potentials put them, and those tagged 2 moved as one body. The undoped stacks' and crystalline oxides' values were calculated beforehand in the DFT code, with the same PAW files. A threshold shift is the vacuum step of a blank, which is the same stack with a layer of HfO₂, less this stack's.", "check_against_measurements": "This method missed its check: for six elements, differences between mean shifts were 0.32 V off, where 0.25 was allowed and predicting no change gives 0.44. That supports a large change's direction, and not its size. The other quantities are unchecked. No measured shift was compared for In. No measured shift was compared for Lu.", "limits": "There is no silicon channel, gate metal or fixed charge, and the layer was put at the interface by hand. The potentials have no explicit long-range electrostatics. PET-MAD's energies favour large dipoles more than r²SCAN's do, so it probably exaggerates differences between layers. The slab's free faces can set its gap. The melt's height is fixed by an assumed volume for each oxide, which the added thickness mostly repeats.", "note": "This is one small glass. Its step scatters from glass to glass by 0.6 to 1.2 V, depending on the layer, so only the mean of many is a prediction. A state's shares are as the DFT code divides it among the atoms, and another division would give other shares.", "zero_of_the_shifts": "The blank only adds HfO₂ to HfO₂, which should shift nothing, yet its vacuum step lies 0.26 ± 0.05 V from that of the stack with no layer, for an unknown cause. So the zero of these shifts is unsure by about that much, and those from the blank were mostly more negative than the measured ones. This layer's mean shift is negative from the blank and positive from the stack with no layer, so the calculation doesn't show which way it moves a threshold.", "threshold_shift_of_all_cells_V": {"mean": -0.205, "standard_error": 0.072, "cells": 127, "mean_from_the_stack_with_no_layer": 0.057}, "r2SCAN": {"vacuum_step_hafnia_less_silica_eV": -0.317, "slab_gap_eV": 2.641, "highest_filled_state_shares": {"O": 0.95, "Si": 0.0, "Hf": 0.05, "Lu": 0.0, "In": 0.0}, "lowest_empty_state_shares": {"O": 0.54, "Si": 0.05, "Hf": 0.02, "Lu": 0.02, "In": 0.38}, "threshold_shift_V": -0.567, "largest_force_left_eV_per_angstrom": 0.899, "dopants": {"In": {"effective_coordination_number": 4.91, "oxygen_bond_angstrom": 2.146, "share_of_its_oxygens_on_Si": 0.33, "share_of_its_oxygens_on_Hf": 0.7}, "Lu": {"effective_coordination_number": 5.17, "oxygen_bond_angstrom": 2.217, "share_of_its_oxygens_on_Si": 0.27, "share_of_its_oxygens_on_Hf": 0.64}}, "Si_O_Si_bridges": 42, "oxygens_on_one_Si": 12, "O_O_bonds": 0}, "structure_from_the_learned_potentials": {"cell_angstrom": [10.5, 10.5, 29.0], "elements": "O Si O O O O Si O O O Si O O Si O O Si Si Si O O Si O O O Si Si O Si O O O Si O O Si Si O O Si O Si O Si O O O O Si Si O O Si O O Si O O Si O O O O O O O Si O O O Si O O O Hf O O O O O Hf O O Hf O O Hf O O O Hf O O O Hf O O O Hf O Hf O O O O O O O O O O O Hf O O Hf Hf Hf O O Hf O O Hf Hf Hf Hf Hf Hf Hf O O O Hf Hf Hf O O O O O O Hf O Lu Lu O O O In O In In O O O O O O In In O O In", "tags": "01001000101100110111010010110011010010011000100000010010000101110110111111221222111211221221211221211122211212222211212222212122211111112111121211111111111111111111", "positions_angstrom": [[7.891, 5.193, 6.476], [9.345, 1.683, 10.58], [6.822, 0.282, 8.206], [1.609, 0.13, 8.157], [2.095, 1.185, 10.324], [0.536, 1.276, 6.035], [8.693, 3.921, 7.14], [8.406, 7.182, 8.178], [4.599, 8.729, 12.473], [0.491, 7.145, 8.07], [8.973, 4.576, 10.274], [7.834, 1.727, 10.02], [2.058, 3.404, 5.526], [9.74, 7.282, 9.116], [9.71, 6.038, 10.242], [6.539, 8.809, 10.343], [4.563, 2.6, 8.415], [4.066, 1.793, 13.741], [3.279, 4.794, 11.647], [7.506, 4.634, 10.952], [5.439, 8.671, 7.909], [10.305, 9.292, 11.431], [3.94, 5.146, 5.388], [1.858, 6.798, 5.797], [2.939, 5.312, 10.124], [4.308, 0.776, 6.086], [6.027, 5.263, 10.928], [1.332, 9.182, 11.896], [6.03, 9.64, 9.06], [7.02, 7.79, 6.003], [7.319, 6.25, 15.202], [4.036, 1.32, 12.181], [7.302, 1.797, 8.472], [9.93, 8.685, 9.926], [4.41, 7.724, 5.642], [0.564, 7.515, 6.474], [5.351, 8.032, 11.221], [9.622, 7.086, 5.846], [4.414, 2.258, 5.338], [3.741, 1.12, 10.603], [9.746, 0.418, 11.517], [1.221, 1.483, 8.959], [6.127, 2.892, 8.513], [3.434, 6.524, 6.124], [4.887, 4.373, 11.669], [3.928, 3.719, 7.46], [5.436, 10.142, 5.729], [4.317, 1.161, 7.678], [8.194, 6.815, 6.597], [3.628, 3.622, 5.871], [8.135, 2.38, 7.188], [3.211, 6.057, 12.679], [0.884, 2.815, 6.456], [3.536, 6.479, 7.733], [10.158, 1.498, 9.211], [1.424, 10.497, 6.535], [8.848, 4.271, 8.701], [2.868, 0.084, 5.798], [5.616, 8.594, 6.293], [9.675, 3.256, 11.075], [0.703, 9.109, 6.216], [6.143, 6.689, 11.717], [2.325, 3.659, 12.303], [4.74, 10.495, 9.929], [10.112, 3.799, 6.367], [4.041, 2.564, 9.907], [3.985, 6.251, 9.267], [1.507, 2.741, 7.972], [5.472, 5.55, 9.408], [9.489, 8.34, 12.435], [8.395, 5.011, 15.365], [4.155, 7.615, 10.163], [10.278, 1.268, 17.732], [7.494, 0.765, 16.159], [10.006, 0.68, 22.133], [8.258, 10.064, 21.846], [9.638, 8.308, 15.505], [6.506, 9.742, 23.658], [8.257, 7.341, 21.654], [8.253, 2.091, 21.647], [8.153, 5.237, 18.733], [10.466, 1.488, 14.895], [9.482, 5.572, 14.281], [4.755, 8.595, 23.235], [6.465, 1.111, 19.558], [1.572, 6.938, 17.521], [1.254, 8.597, 23.239], [1.254, 4.818, 21.849], [2.438, 8.718, 19.279], [4.755, 10.065, 21.844], [8.254, 3.342, 23.233], [2.457, 1.632, 18.034], [8.256, 4.816, 21.846], [10.403, 8.739, 19.375], [8.402, 8.314, 19.559], [3.006, 2.05, 23.602], [3.01, 7.301, 23.611], [9.794, 6.144, 19.827], [6.505, 5.93, 22.138], [3.022, 0.55, 20.103], [8.577, 7.632, 13.976], [5.354, 1.706, 17.242], [4.753, 4.817, 21.847], [6.502, 7.302, 23.606], [6.504, 2.05, 23.6], [2.938, 6.057, 20.047], [6.476, 8.975, 19.572], [4.751, 7.342, 21.651], [7.91, 7.201, 18.044], [4.753, 2.091, 21.646], [10.002, 2.048, 23.605], [1.254, 10.066, 21.846], [3.005, 0.68, 22.132], [1.252, 7.344, 21.656], [1.774, 6.831, 14.704], [8.565, 1.486, 19.258], [8.256, 8.594, 23.237], [2.951, 8.531, 17.006], [3.004, 9.743, 23.659], [1.252, 2.093, 21.649], [4.754, 3.342, 23.232], [10.007, 9.741, 23.662], [10.002, 7.299, 23.615], [1.172, 7.118, 19.498], [10.004, 5.932, 22.14], [1.268, 0.075, 18.986], [1.253, 3.344, 23.235], [6.507, 0.679, 22.131], [3.004, 5.932, 22.139], [4.283, 1.722, 19.026], [6.116, 8.783, 16.397], [4.474, 6.292, 15.643], [4.161, 3.624, 19.094], [6.259, 2.257, 15.592], [4.777, 5.417, 19.317], [6.004, 6.776, 16.703], [6.504, 4.49, 23.66], [6.613, 5.781, 20.09], [8.363, 10.058, 18.289], [8.502, 3.336, 18.803], [3.436, 8.988, 15.097], [10.004, 4.489, 23.662], [6.362, 10.276, 17.728], [3.003, 4.49, 23.662], [2.566, 8.109, 13.197], [9.548, 10.428, 16.214], [4.536, 7.16, 18.215], [1.396, 9.766, 17.062], [4.334, 9.918, 18.032], [3.144, 5.131, 14.648], [10.158, 0.751, 20.124], [1.06, 2.666, 13.58], [0.257, 6.46, 15.957], [1.55, 3.919, 15.31], [7.194, 8.893, 13.801], [6.276, 5.04, 17.74], [7.68, 3.595, 15.212], [2.629, 1.467, 14.39], [5.331, 0.896, 14.352], [1.402, 2.069, 16.382], [4.455, 8.716, 19.867], [4.621, 3.214, 14.402], [9.207, 5.174, 16.804], [5.365, 9.3, 14.41]]}, "structure_after_r2SCAN": {"cell_angstrom": [10.5, 10.5, 29.0], "elements": "O Si O O O O Si O O O Si O O Si O O Si Si Si O O Si O O O Si Si O Si O O O Si O O Si Si O O Si O Si O Si O O O O Si Si O O Si O O Si O O Si O O O O O O O Si O O O Si O O O Hf O O O O O Hf O O Hf O O Hf O O O Hf O O O Hf O O O Hf O Hf O O O O O O O O O O O Hf O O Hf Hf Hf O O Hf O O Hf Hf Hf Hf Hf Hf Hf O O O Hf Hf Hf O O O O O O Hf O Lu Lu O O O In O In In O O O O O O In In O O In", "tags": "01001000101100110111010010110011010010011000100000010010000101110110111111221222111211221221211221211122211212222211212222212122211111112111121211111111111111111111", "positions_angstrom": [[7.891, 5.193, 6.476], [9.322, 1.692, 10.563], [6.822, 0.282, 8.206], [1.609, 0.13, 8.157], [2.089, 1.183, 10.305], [0.536, 1.276, 6.035], [8.693, 3.921, 7.14], [8.406, 7.182, 8.178], [4.761, 8.766, 12.376], [0.491, 7.145, 8.07], [8.951, 4.591, 10.275], [7.821, 1.763, 10.014], [2.058, 3.404, 5.526], [9.74, 7.282, 9.116], [9.69, 6.049, 10.244], [6.607, 8.788, 10.288], [4.563, 2.6, 8.415], [3.7, 2.005, 13.714], [3.141, 4.785, 11.514], [7.475, 4.587, 10.938], [5.439, 8.671, 7.909], [10.214, 9.31, 11.338], [3.94, 5.146, 5.388], [1.858, 6.798, 5.797], [2.908, 5.284, 9.976], [4.308, 0.776, 6.086], [6.01, 5.252, 10.934], [1.244, 9.219, 11.74], [6.03, 9.64, 9.06], [7.02, 7.79, 6.003], [6.904, 6.366, 14.624], [3.906, 1.314, 12.214], [7.302, 1.797, 8.472], [9.876, 8.732, 9.82], [4.41, 7.724, 5.642], [0.564, 7.515, 6.474], [5.422, 8.011, 11.138], [9.622, 7.086, 5.846], [4.414, 2.258, 5.338], [3.718, 1.118, 10.62], [9.681, 0.421, 11.476], [1.221, 1.483, 8.959], [6.127, 2.892, 8.513], [3.434, 6.524, 6.124], [4.783, 4.492, 11.663], [3.928, 3.719, 7.46], [5.436, 10.142, 5.729], [4.317, 1.161, 7.678], [8.194, 6.815, 6.597], [3.628, 3.622, 5.871], [8.135, 2.38, 7.188], [2.836, 6.021, 12.508], [0.884, 2.815, 6.456], [3.536, 6.479, 7.733], [10.155, 1.535, 9.205], [1.424, 10.497, 6.535], [8.848, 4.271, 8.701], [2.868, 0.084, 5.798], [5.616, 8.594, 6.293], [9.676, 3.264, 11.098], [0.703, 9.109, 6.216], [6.245, 6.707, 11.686], [2.198, 3.582, 11.991], [4.749, 10.481, 9.961], [10.112, 3.799, 6.367], [4.068, 2.545, 9.916], [4.002, 6.224, 9.237], [1.507, 2.741, 7.972], [5.493, 5.548, 9.4], [9.308, 8.358, 12.254], [7.956, 5.085, 14.768], [4.177, 7.576, 10.165], [9.69, 1.072, 17.066], [6.989, 1.183, 16.188], [9.434, 0.484, 21.502], [7.687, 9.868, 21.215], [9.228, 8.223, 15.186], [5.935, 9.546, 23.027], [7.686, 7.144, 21.023], [7.682, 1.895, 21.016], [7.674, 5.064, 18.164], [9.95, 1.685, 14.35], [9.104, 5.648, 13.739], [4.184, 8.399, 22.604], [5.983, 0.931, 19.148], [1.098, 6.52, 16.996], [0.683, 8.4, 22.608], [0.683, 4.622, 21.218], [1.859, 8.476, 18.548], [4.184, 9.869, 21.213], [7.683, 3.146, 22.602], [1.782, 1.553, 17.599], [7.684, 4.62, 21.216], [9.835, 8.512, 18.789], [7.81, 8.238, 19.002], [2.435, 1.853, 22.972], [2.438, 7.105, 22.98], [9.272, 5.848, 19.228], [5.934, 5.733, 21.507], [2.437, 0.221, 19.496], [8.112, 7.864, 13.671], [4.694, 1.718, 17.039], [4.182, 4.621, 21.216], [5.931, 7.105, 22.975], [5.933, 1.854, 22.97], [2.408, 5.929, 19.451], [5.866, 8.834, 19.068], [4.18, 7.146, 21.02], [7.264, 7.015, 17.573], [4.182, 1.895, 21.016], [9.43, 1.852, 22.975], [0.683, 9.87, 21.215], [2.433, 0.484, 21.501], [0.68, 7.148, 21.026], [1.558, 7.293, 14.569], [8.054, 1.312, 18.542], [7.685, 8.398, 22.606], [2.381, 8.337, 16.27], [2.432, 9.546, 23.028], [0.68, 1.897, 21.018], [4.182, 3.146, 22.602], [9.436, 9.545, 23.031], [9.431, 7.103, 22.984], [0.612, 6.901, 18.889], [9.433, 5.736, 21.51], [0.675, -0.185, 18.326], [0.682, 3.148, 22.604], [5.936, 0.483, 21.5], [2.432, 5.736, 21.508], [3.566, 1.681, 18.635], [5.871, 8.79, 15.973], [4.096, 6.637, 14.973], [3.358, 3.577, 18.454], [5.8, 2.79, 15.715], [4.173, 5.271, 18.689], [5.604, 6.8, 16.215], [5.933, 4.294, 23.03], [6.031, 5.456, 19.418], [7.794, 9.853, 17.742], [7.862, 3.159, 18.052], [3.252, 9.256, 14.642], [9.433, 4.293, 23.032], [5.731, 10.301, 17.389], [2.432, 4.294, 23.032], [2.609, 8.171, 12.916], [8.756, 10.476, 15.438], [4.065, 6.991, 17.612], [0.907, 9.605, 16.431], [3.816, 9.776, 17.452], [2.79, 5.205, 14.496], [9.595, 0.564, 19.481], [0.637, 2.894, 13.162], [-0.108, 6.306, 15.366], [0.978, 4.219, 14.924], [7.352, 9.689, 13.924], [5.71, 4.72, 16.87], [7.233, 3.692, 14.555], [2.188, 1.746, 14.205], [4.998, 1.292, 14.434], [0.769, 2.124, 15.951], [3.816, 8.601, 19.259], [4.14, 3.497, 14.347], [8.672, 5.164, 16.249], [5.256, 9.743, 14.192]]}, "run_times": ["melt and quench of 2 cells with the learned potential PET-MAD, 64 runs (164 atoms): 2,206 to 5,253 s each on 4 vCPUs (AMD EPYC, Intel Xeon).", "r²SCAN relaxation, 128 runs (164 atoms): 121 to 874 s each on 16 vCPUs (AMD EPYC, Intel Xeon).", "HSE06 single point, 4 runs (164 atoms): 380 to 559 s each on 16 vCPUs (AMD EPYC)."]}